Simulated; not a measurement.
{"formula": "KSeO2Cl", "space_group": "P2_1/m", "property": "Bader charges", "method": {"name": "r²SCAN, with Bader's analysis of the density", "program": "our DFT code", "known_error": "In our tests on over 100 crystals, our DFT code's and VASP's mean charges of an element differed by 0.01 e in the median, and by about 0.3 e at most, in perchlorates, where our DFT code's match a calculation with all the electrons."}, "notes": ["A Bader charge is not an oxidation state: in a salt it's usually smaller, and in an alloy it also counts how the atoms share the space.", "Our own script averages the atoms' charges, and gives any maximum of the density on a bond between two like atoms of a non-metal or metalloid to those atoms.", "The remaining notes are on the crystal's structure and ground state.", "The gap in r²SCAN is typically 20 to 30% too narrow, by our tests."], "structure": {"cell": {"a": 5.213, "b": 5.761, "c": 7.568, "beta": 99.89}, "sites": [["K", "2e", 0.1915, 0.25, 0.328], ["Se", "2e", 0.3117, 0.25, 0.7967], ["Cl", "2e", 0.8057, 0.25, 0.8932], ["O", "4f", 0.2805, 0.0216, 0.6661]], "relaxed_in": "r²SCAN", "starting_structure": "a calculated one from the Open Quantum Materials Database"}, "values": {"mean_charges_e": {"K": 0.9, "Se": 1.85, "Cl": -0.59, "O": -1.08}, "mean_basin_volumes_Å3": {"K": 21.5, "Se": 17.6, "Cl": 31.6, "O": 19.7}}, "ground_state": {"method": "r²SCAN", "program": "our DFT code", "energy_above_hull_meV_per_atom": 31, "magnetic_order": "none"}, "run_times": {"this_property": ["Our DFT code, r²SCAN single point with Bader charges (10 atoms, 168 k-points): 33 s on 4 vCPUs (Intel Xeon)."]}}